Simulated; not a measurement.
{"formula": "Bi3O5", "space_group": "P-1", "property": "electronic permittivity and Born charges", "method": {"name": "HSE06 perturbation theory, with the ions held, on the structure from r²SCAN", "program": "dft", "known_error": "In our tests of HSE06 on 19 crystals without moments, the electronic permittivity was typically 2% from the measured one, and at worst 35% too low."}, "notes": ["The indices and the reflectance, at normal incidence, hold well below the gap and above the vibrations, and the polarisability is by Clausius and Mossotti's relation. A single permittivity is a mean over directions, and the single index and the reflectance follow from the mean electronic permittivity. The principal indices are listed lowest first, and the birefringence is their spread.", "Tensors have x along a and y in the plane of a and b, and a Born tensor is that of the atom at its site's listed position, with a row for each direction of the field. An element's sites are numbered in the structure's order.", "The values leave out spin–orbit coupling.", "The remaining notes are on the crystal's structure and ground state.", "The gap in r²SCAN is typically 20 to 30% too narrow, by our tests."], "caution": "Some of these results are doubtful; see the notes after them.", "values": {"electronic_permittivity": 5.47, "refractive_index": 2.34, "principal_refractive_indices": [2.253, 2.302, 2.457], "birefringence": 0.205, "reflectance_below_the_gap": 0.161, "electronic_polarisability_Å3_per_formula_unit": 19.1, "electronic_permittivity_tensor": [[5.42, 0.16, 0.24], [0.16, 5.22, 0.3], [0.24, 0.3, 5.78]], "born_charges_e": [{"site": "Bi1", "mean": 5.23, "tensor": [[3.89, -0.18, -0.46], [-0.42, 6.26, -0.82], [-0.72, -0.81, 5.53]]}, {"site": "Bi2", "mean": 5.09, "tensor": [[3.71, 0.04, 0.79], [0.02, 6.43, -0.03], [0.98, -0.14, 5.13]]}, {"site": "Bi3", "mean": 3.92, "tensor": [[4.24, 0.45, 0.38], [0.38, 3.45, 0.34], [0.49, 0.5, 4.05]]}, {"site": "Bi4", "mean": 4.38, "tensor": [[5.69, 0.15, 0.3], [0.28, 3.18, 0.38], [0.06, 0.32, 4.27]]}, {"site": "O1", "mean": -2.65, "tensor": [[-2.56, -0.56, -0.48], [-0.59, -3.02, -0.13], [-0.83, -0.06, -2.36]]}, {"site": "O2", "mean": -2.81, "tensor": [[-3.3, 0.05, 0.44], [-0.26, -2.24, 0.2], [0.84, -0.12, -2.88]]}, {"site": "O3", "mean": -2.51, "tensor": [[-1.76, -0.23, 0.03], [-0.19, -2.12, -0.73], [0.14, -0.69, -3.66]]}, {"site": "O4", "mean": -2.7, "tensor": [[-3.03, -0.41, -1.14], [-0.15, -2.51, 0.31], [-1.38, 0.3, -2.57]]}, {"site": "O5", "mean": -2.78, "tensor": [[-3.08, 0.63, 0.32], [0.73, -3.08, 0.06], [0.55, 0.22, -2.19]]}]}, "structure": {"cell": {"a": 5.748, "b": 6.689, "c": 8.087, "alpha": 69.87, "beta": 89.49, "gamma": 67.78}, "sites": [["Bi", "1a", 0, 0, 0], ["Bi", "1b", 0, 0, 0.5], ["Bi", "2i", 0.2915, 0.4031, 0.1604], ["Bi", "2i", 0.3288, 0.3581, 0.6457], ["O", "2i", 0.0712, 0.3017, 0.9735], ["O", "2i", 0.096, 0.3402, 0.3839], ["O", "2i", 0.1451, -0.0024, 0.768], ["O", "2i", 0.3573, 0.7228, 0.1444], ["O", "2i", 0.3922, 0.6845, 0.5502]], "relaxed_in": "r²SCAN", "starting_structure": "a calculated one from the Alexandria database"}, "ground_state": {"method": "r²SCAN", "program": "dft", "energy_above_hull_meV_per_atom": 64, "magnetic_order": "none"}, "notes_on_the_results": {"notes": ["The structure's stability wasn't tested in HSE06. In r²SCAN a vibration at Γ is imaginary, at 23i cm⁻¹."]}, "run_times": {"this_property": ["HSE06 single point (16 atoms, 18 k-points): 18 s on 16 vCPUs (AMD EPYC).", "HSE06 DFPT permittivity and Born charges with their ground state (16 atoms, 18 k-points, further k-points of its own for the field's response): 2.6 min on 16 vCPUs (AMD EPYC).", "Together these used 46 vCPU-minutes."]}}